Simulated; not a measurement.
{"formula": "SrAg2GeTe4", "space_group": "I222", "property": "electric field gradients and quadrupole couplings", "method": {"name": "r²SCAN+rVV10", "program": "dft", "known_error": "In our tests on 74 crystals, 83 quadrupole couplings of various elements lay typically 10% from the measured ones, and within 25% four times in five, though small ones can be far off."}, "notes": ["The gradients are for atoms at rest. Vzz is the tensor's principal value of largest size. A coupling is the size of eQVzz/h, for the isotope's tabulated quadrupole moment Q (Stone, IAEA, INDC(NDS)-0833, 2021).", "Spin–orbit coupling is left out, which can move the gradients at and beside Te. In our tests it moved some heavy elements' by next to nothing, and Bi's in Bi₂Se₃ by over half.", "The remaining notes are on the crystal's structure and ground state.", "r²SCAN+rVV10 puts Cu's and Ag's filled d levels too high, so such a compound's gap is typically 0.6 to 1.1 eV too narrow, and can close."], "caution": "Some of these results are doubtful; see the notes after them.", "values": {"sites": {"Ag": {"Vzz_1e21_V_per_m2": -10.7, "asymmetry": 0.53}, "Sr": {"Vzz_1e21_V_per_m2": -1.56, "asymmetry": 0.21, "isotope": "87Sr", "quadrupole_coupling_size_MHz": 11.5, "highest_NQR_line_MHz": 1.91}, "Ge": {"Vzz_1e21_V_per_m2": 1.55, "asymmetry": 0.49, "Vzz_axis": "along c", "isotope": "73Ge", "quadrupole_coupling_size_MHz": 7.34, "highest_NQR_line_MHz": 1.2}, "Te": {"Vzz_1e21_V_per_m2": 44.9, "asymmetry": 0.67}}}, "structure": {"cell": {"a": 7.548, "b": 7.662, "c": 8.424}, "sites": [["Ag", "4i", 0, 0, 0.3252], ["Sr", "2b", 0.5, 0, 0], ["Ge", "2d", 0, 0.5, 0], ["Te", "8k", 0.1995, 0.2999, 0.8268]], "relaxed_in": "r²SCAN+rVV10", "starting_structure": "a calculated one, made by putting other elements into a structure from the Materials Project or the Crystallography Open Database and relaxing it with the learned potential PET-OMat"}, "ground_state": {"method": "r²SCAN+rVV10", "program": "dft", "energy_above_hull_meV_per_atom": 27, "magnetic_order": "none"}, "notes_on_the_results": {"notes": ["By Löwdin's projections, Ge's p orbital along the axis of Vzz holds 0.81 electrons, and the two across it 0.83 each on average. These counts move charge from anions to cations, so they compare only between sites with like neighbours, and to about 0.03 electron. In our tests an imbalance of under 0.2 electron followed the gradient poorly.", "At Ag, Sr and Te, a coarser mesh of k-points may change the gradient by up to a quarter, or by 0.04 × 10²¹ V/m² where it is small."]}, "run_times": {"this_property": ["r²SCAN+rVV10 single point with electric field gradients, 2 runs (8 atoms): 21 s (864 k-points) and 39 s (12×12×12 k-mesh) on 16 vCPUs (AMD EPYC).", "r²SCAN+rVV10 single point (8 atoms, 384 k-points): 29 s on 16 vCPUs (AMD EPYC).", "Together these used 24 vCPU-minutes."]}}